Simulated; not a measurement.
{"formula": "CrAmO4", "space_group": "I4_1/amd", "property": "relaxed structure and formation energy", "method": {"name": "r²SCAN+U (U = 1 eV on Cr)", "program": "dft", "known_error": "On oxides and halides with a U in our tests, it missed measured formation enthalpies by 0.03 eV per atom and volumes by 1% on average."}, "notes": ["DFT took every step of the relaxation. No distortion of lower symmetry was looked for, except any that an order of spins or orbitals brings, so the crystal may be unstable against one.", "The values with spin–orbit coupling rest on a further run, with no atom moved and the spins started along c. All the others leave it out. With Pa to Cm we haven't tested the coupling's effect on the formation energy against measurement, and it can differ much between functionals and between programs.", "The hull is built from a list of measured and predicted phases of these elements, in the same method. Most of those were relaxed by a learned potential and then loosely by DFT, which in a few left the potential's cell as it was.", "The energies of the metals with a U, and of O₂, F₂ and Cl₂, each have a shift that is fitted to measured formation enthalpies.", "The density takes Am's mass number as 243.", "The states at the Fermi level are averaged over about 0.1 eV.", "The formation energy is relative to Cr's fitted energy, distorted double hcp Am (antiferromagnetic in r²SCAN, unlike the real metal) and O₂'s fitted energy.", "Nearly all the compounds of Am from which the hull is built are copies of like elements' compounds, so a missing competing phase is likelier than usual.", "A partly filled 5f shell has several states in r²SCAN, and a calculation can end in one that is up to 0.1 eV per atom above the lowest, with another gap and another ranking of the magnetic orders. In our tests against measurement, r²SCAN bound trivalent americium too weakly, by about 0.8 eV for each Am atom, and tetravalent by 0.4. So it can make americium divalent where it really isn't.", "The moments on americium are the spins alone, without the orbital moment. In trivalent americium, the usual kind, the orbital moment cancels the spin, so americium may really have no moment.", "Americium has no stable isotope, so this crystal is radioactive.", "r²SCAN puts the filled 5f levels of americium too high and the empty ones too low, which can close a gap, and then makes its magnetic order unreliable.", "r²SCAN+U can choose the wrong magnetic order, or give one to a crystal that really has none."], "caution": "Some of these results are doubtful; see the notes after them.", "structure": {"origin_choice": 2, "cell": {"a": 7.235, "c": 6.405}, "sites": [["Cr", "4a", 0, 0.75, 0.125], ["Am", "4b", 0, 0.25, 0.375], ["O", "16h", 0, 0.0668, 0.7087]], "relaxed_in": "r²SCAN+U (U = 1 eV on Cr)", "before_relaxation": {"source": "a guess, made by putting other elements into another crystal's structure, with its cell estimated from like compounds, by learned potentials and a fit to DFT's volumes", "space_group": "I4_1/amd", "origin_choice": 2, "cell": {"a": 7.158, "c": 6.453}, "sites": [["Cr", "4a", 0, 0.75, 0.125], ["Am", "4b", 0, 0.25, 0.375], ["O", "16h", 0, 0.0663, 0.6954]]}}, "values": {"formation_energy_eV_per_atom": -2.531, "energy_above_hull_meV_per_atom": 103, "band_gap_eV": 0.0, "states_at_fermi_level_per_eV_per_atom": 0.31, "unenhanced_sommerfeld_coefficient_mJ_per_K2_per_mol_of_atoms": 0.74, "density_g_per_cm3": 7.11, "volume_Å3_per_atom": 13.97, "magnetic_order": "ferromagnetic", "kind_of_order_is_decided_in_this_method": true, "net_moment_μB_per_formula_unit": 7.0, "formation_energy_with_spin_orbit_eV_per_atom": -2.567, "band_gap_with_spin_orbit_eV": 0.0, "states_at_fermi_level_with_spin_orbit_per_eV_per_atom": 0.54, "dimensions_of_bonding": 3, "is_polar": false, "nearest_neighbours_Å": {"Cr–O": 1.7, "Am–O": 2.35}, "neighbours": {"Cr": "4 O at 1.70 Å [CrO₄ tetrahedron, angles 102 to 113°]", "Am": "8 O (4 at 2.35 and 4 at 2.51 Å) [distorted AmO₈ triangular dodecahedron]", "O": "1 Cr at 1.70 Å and 2 Am at 2.35 and 2.51 Å"}, "shortest_distances_of_other_pairs_Å": {"Cr–Am": 3.2, "Cr–Cr": 3.96, "Am–Am": 3.96}, "lowest_mixture_of_other_formulas": [{"formula": "AmO2", "space_group": "Fm-3m", "share_of_atoms": 0.5, "formation_energy_eV_per_atom": -3.191}, {"formula": "CrO2", "space_group": "P4_2/mnm", "share_of_atoms": 0.5, "formation_energy_eV_per_atom": -2.077, "structure_is_from": "the Materials Project"}], "energy_above_that_mixture_meV_per_atom": 103}, "notes_on_the_results": {"notes": ["Through its 4 O, Cr shares edges with 2 Am, and corners with 4 Am. Through its 8 O, Am shares edges with 2 Cr and 4 Am, and corners with 4 Cr.", "Another structure of this formula, one built by analogy with a form of CrUO₄, in space group Pbcn, lies 32 meV per atom below the crystal. That structure has a formation energy of −2.562 eV per atom and 12.0 Å³ per atom, and is listed with 24 atoms in its primitive cell. On its own mesh of k-points, that structure's gap is zero in r²SCAN+U (a full calculation may find another magnetic order, and a gap that differs by about 1 eV).", "The relaxed crystal is itself among the listed phases, one built by analogy with a form of GdCrO₄.", "The Cr ions lie on a symmetry axis and, by a rough count from the net moment, may have their d level partly filled, and no run started from a Jahn–Teller distortion that alternates from ion to ion. So r²SCAN+U could have missed a gap that needs such a distortion, or an order of the orbitals or charges.", "Occupations of the d shells' natural orbitals, out of 1 for each spin, with U = 1 eV on Cr: Cr, majority 0.86, 0.61, 0.44, 0.42 × 2 and minority 0.35 × 2, 0.34, 0.27, 0.25.", "The electrons with a U may settle in several states, and this is the lowest that a search found in this cell.", "Spin–orbit coupling's change in the states at the Fermi level is so large that it may come from a sharp peak in the density of states, and is then unreliable.", "The crystal comes out as a metal with its U, which suits insulators: a U favours moments, and an order of charges or orbitals that would open a gap can be missed."]}, "run_times": {"relaxation_and_ground_state": ["r²SCAN+U single point, 24 runs (spin-polarised): from 21 s (12 atoms, 3×3×3 k-mesh, light settings) to 6.7 min (12 atoms, 4×4×4 k-mesh) on 4 vCPUs (Intel Xeon), summing to 36 min.", "r²SCAN+U single point, 12 runs (spin-polarised): from 31 s (24 atoms, 48 k-points, light settings) to 13 min (48 atoms, 128 k-points) on 16 vCPUs (Intel Xeon), summing to 37 min.", "r²SCAN+U search for the lowest filling of the orbitals, 2 runs (12 atoms, 3×3×3 k-mesh, spin-polarised, light settings): 23 s to 6.1 min each on 4 vCPUs (Intel Xeon).", "r²SCAN+U relaxation, 4 runs (spin-polarised): from 1.8 min (12 atoms, 6×6×6 k-mesh, 6 steps) to 22 min (48 atoms, 60 k-points, 9 steps) on 16 vCPUs (Intel Xeon), summing to 41 min.", "r²SCAN+U single point with band energies, 2 runs (12 atoms, 8×8×8 k-mesh, spin-polarised): 43 s (bands at 21 k-points) and 59 s (bands at 146 k-points) on 16 vCPUs (Intel Xeon).", "r²SCAN+U single point with density of states (12 atoms, 5×5×5 k-mesh, 10×10×10 k-mesh for the density of states, spin-polarised): 26 s on 16 vCPUs (Intel Xeon).", "r²SCAN+U+SOC single point with density of states (12 atoms, 5×5×5 k-mesh, 10×10×10 k-mesh for the density of states): 3.0 min on 16 vCPUs (Intel Xeon).", "Together these used 25 vCPU-hours."]}}